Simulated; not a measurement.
{"formula": "Ca3YMg4", "space_group": "P4/mmm", "property": "magnetic moments under pressure", "method": {"name": "r²SCAN, from cells of slightly less and more volume with the shape and atoms relaxed, at 0 K", "program": "dft", "known_error": "In our tests of r²SCAN on three strongly magnetic metals, the net moment's fall with pressure was within 12% of the measured one in two of them, but three times too small in YFe₂, and in 29 crystals whose d ln m/d ln V was 1 or more, another meta-GGA found no magnetic order in half, and typically differed by a factor of two in the rest."}, "caution": "The crystal's structure or ground state is in some doubt; see the notes after the results.", "structure": {"cell": {"a": 3.917, "c": 15.825}, "sites": [["Ca", "1a", 0, 0, 0], ["Ca", "2g", 0, 0, 0.2561], ["Y", "1b", 0, 0, 0.5], ["Mg", "2h", 0.5, 0.5, 0.1267], ["Mg", "2h", 0.5, 0.5, 0.3846]], "relaxed_in": "r²SCAN", "starting_structure": "a calculated one from the Alexandria database"}, "values": {"log_moment_slope_with_log_volume": 0.19, "hydrostatic_bulk_modulus_GPa": 30.0}, "ground_state": {"method": "r²SCAN", "program": "dft", "energy_above_hull_meV_per_atom": 16, "magnetic_order": "ferromagnetic", "kind_of_order_is_decided_in_this_method": false}, "notes_on_the_results": {"notes": ["With 2% less and more volume (steps of 0.02 in ln V), and the shape and atoms relaxed, in the same magnetic order, the pressure changes by +0.62 and −0.58 GPa, which is a bulk modulus of 30.0 GPa. Each 1% of volume changes a by 0.31% and c by 0.38%.", "The integral of the spin density's size, which is 0.06 μB per atom, changes by −0.33% when squeezed and by +0.44% when stretched, so d ln m/d ln V is 0.19. The net moment changes by +0.002 and −0.001 μB per formula unit.", "The remaining notes are on the crystal's structure and ground state.", "The magnetic order is undecided, since the lowest states are too close to rank with confidence. DFT often gives a metal weak moments that the real one lacks, so this one's may not be real."]}, "run_times": {"this_property": ["r²SCAN relaxation in a fixed cell, 5 runs (8 atoms, 392 k-points, spin-polarised): from 13 s (1 step) to 26 s (3 steps) on 16 vCPUs (AMD EPYC), summing to 1.7 min."]}}